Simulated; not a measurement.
{"formula": "Ca7H12At2", "space_group": "P-6", "property": "effective masses", "method": {"name": "r²SCAN without spin–orbit coupling or phonons, as the bare bands' conductivity masses, averaged over each edge's carriers at 300 K", "program": "The DFT code and BoltzTraP2 26.3.1", "known_error": "Without spin–orbit coupling, masses in compounds of Tl, Pb, Bi, Po or At can be far off, and in our tests on two lead chalcogenides were about four times the measured ones or more."}, "notes": ["A carrier's mass is the harmonic mean over directions.", "The distance to the next band is the least at one k-point, among the states within 0.1 eV of the edge.", "Spin–orbit coupling on its heavy atoms can change the masses markedly.", "The remaining notes are on the crystal's structure and ground state.", "Nearly all the compounds of At from which the hull is built are copies of like elements' compounds, so a missing competing phase is likelier than usual.", "Spin–orbit coupling, left out unless a result names it, is strong in At. In our r²SCAN tests it raised four astatides' formation energies by 0.2 eV per At atom, lowered KAtF₄'s by as much, and narrowed the astatides' gaps by up to 0.9 eV.", "The gap in r²SCAN is typically 20 to 30% too narrow, by our tests.", "With spin–orbit coupling a gap in r²SCAN is usually too narrow, so it needn't be nearer the real one than the gap without."], "structure": {"cell": {"a": 9.732, "c": 3.867}, "sites": [["Ca", "1a", 0, 0, 0], ["Ca", "3j", 0.3945, 0.077, 0], ["Ca", "3k", 0.0889, 0.7167, 0.5], ["H", "3j", 0.1214, 0.2661, 0], ["H", "3j", 0.4165, 0.3599, 0], ["H", "3k", 0.0482, 0.4334, 0.5], ["H", "3k", 0.2059, 0.1033, 0.5], ["At", "1c", "1/3", "2/3", 0], ["At", "1f", "2/3", "1/3", 0.5]], "relaxed_in": "r²SCAN", "starting_structure": "a guess, made by putting other elements into another crystal's structure, with its cell estimated from like compounds, by learned potentials and a fit to DFT's volumes"}, "values": {"electron_mass_mₑ": 2.4, "electron_masses_by_direction_mₑ": {"in the ab plane": 2.8, "along c": 1.9}, "electron_density_of_states_mass_mₑ": 3.0, "effective_density_of_conduction_states_at_300_K_per_cm3": 1.3e+20, "conduction_bottom_at": "H", "distance_to_the_next_conduction_band_eV": 0.12, "hole_mass_mₑ": 1.6, "hole_masses_by_direction_mₑ": {"in the ab plane": 2.4, "along c": 1.0}, "hole_density_of_states_mass_mₑ": 2.5, "effective_density_of_valence_states_at_300_K_per_cm3": 9.7e+19, "valence_top_at": "K", "distance_to_the_next_valence_band_eV": 0.13}, "ground_state": {"method": "r²SCAN", "program": "dft", "energy_above_hull_meV_per_atom": 69, "magnetic_order": "none"}, "run_times": {"this_property": ["r²SCAN single point with band energies, 5 runs (21 atoms, 54 k-points): from 17 s (bands at 30 k-points) to 98 s (bands at 320 k-points) on 16 vCPUs (Intel Xeon), summing to 4.5 min.", "BoltzTraP2, band interpolation and Boltzmann transport (21 atoms, 5 bands, 377 irreducible k-points): 5 s on 4 vCPUs (AMD EPYC).", "Together these used 72 vCPU-minutes."]}}